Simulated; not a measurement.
{"formula": "BaSn2O3", "space_group": "C2/c", "property": "doping limits", "method": {"name": "r²SCAN supercells of the charged native defects, at one k-point, corrected for their size, and set against HSE06's band edges", "program": "VASP 6.6.1, with our DFT code for the band edges and the permittivity, and pydefect 0.10.1 for the correction", "known_error": "Where two crystals' limits differed by 0.75 eV or more, the one with the lower value had reached the higher measured carrier density in 26 of 26 p-type pairs, mostly against three oxides, and 36 of 47 n-type ones, and in wide gaps the limits can be too hopeful by 0.7 eV or more."}, "notes": ["The limits are from vacancies of Ba, Sn and O; interstitial Ba, Sn and O; the antisites O on Ba, O on Sn, Ba on O, Sn on O and Sn on Ba. Net charges are in brackets, with any spin. With its electrons paired, each is taken at its usual charges, or, if it has none, at growing charges of both signs, up to one that is too great for it, and beyond 4 only as far as its ions' full charges lead. Unpaired electrons are tried where one of those states has a level for them. A listed state needn't be the defect's stable one anywhere in the gap, and at a high charge may include carriers that the host traps beside it. The supercell has 48 atoms, and its images lie 10.2 Å apart. There, at one mean-value k-point, away from Γ, VASP relaxed 89 defect structures with PBEsol, and then, with r²SCAN, each defect's best at each charge that it held. A relaxation stops, often at its first step in the second functional, once it is predicted to gain under 4 meV more in the first or 8 meV in the second, and that gain is counted. One that runs out of steps may have up to 50 meV left. The size correction (after Kumagai and Oba) uses a static permittivity of 11 to 32 by axis.", "A limit is the Fermi level at which the first of these native defects costs nothing, and says nothing of whether a dopant dissolves or is shallow.", "The remaining notes are on the crystal's structure and ground state.", "The gap in r²SCAN is typically 20 to 30% too narrow, by our tests."], "values": {"host_band_gap_eV": 1.73, "p_type_limit_above_valence_band_eV": -0.16, "n_type_limit_below_conduction_band_eV": null, "growth_for_these_limits": "the best for each doping"}, "structure": {"cell": {"a": 5.69, "b": 10.822, "c": 8.15, "beta": 90.79}, "sites": [["Ba", "4e", 0, 0.0126, 0.25], ["Sn", "8f", 0.0063, 0.3238, 0.5065], ["O", "4e", 0, 0.6283, 0.25], ["O", "8f", 0.1341, 0.1419, 0.5191]], "relaxed_in": "r²SCAN", "starting_structure": "a calculated one from the Open Quantum Materials Database"}, "ground_state": {"method": "r²SCAN", "program": "our DFT code", "energy_above_hull_meV_per_atom": 83, "magnetic_order": "none"}, "notes_on_the_results": {"notes": ["Aligned by the mean electrostatic potential, HSE06's valence-band top lies 0.21 eV below r²SCAN's, and its conduction-band bottom 0.16 eV above r²SCAN's, whose gap is 1.36 eV with the supercell's settings. These values leave out spin–orbit coupling, which hardly changes the ground state's gap. The chemical potentials are bounded by the crystal's competing phases, calculated in our DFT code with r²SCAN at 0 K, and by O₂ at 1000 K and 1 bar, with free energies from CODATA and the NIST-JANAF tables. Any lower form of its own formula is ignored. These energies put the crystal 83 meV per atom above its competing phases of other formulas, so it is taken as level with them, which narrows the chemical potentials' range or fixes them. No growth is in equilibrium with so unstable a crystal. Its own atoms' chemical potentials are on average 0.08 eV higher than those that are used, and one element's may be many times that, which could shift a limit either way.", "p-type limit: −0.16 eV, counted from the valence-band top into the gap, and so inside the band. Only with the Fermi level there would the O vacancy (2+) cost nothing. By HSE06's edges that is too near the edge to tell whether p-type doping is hindered. This is with chemical potentials, counted from the elements at 0 K, of −3.90 eV for Ba, 0.00 eV for Sn and −2.80 eV for O, in equilibrium with elemental Sn, solid BaSnO₃ from the Materials Project and solid SnO₂ from the Materials Project.", "In that growth, with the Fermi level at the valence-band top, the formation energies, in the order in which the donors would pin it, are 0.32 eV for the O vacancy (2+), 1.80 eV for Sn on O (4+), 0.50 eV for the O vacancy (+, spin 1/2), 1.73 eV for Sn on O (3+, spin 1/2), 1.92 eV for Sn on O (2+), 2.02 eV for interstitial Sn (2+), 2.67 eV for interstitial Ba (2+), 2.84 eV for Sn on O (+, spin 1/2), 2.96 eV for interstitial Sn (+, spin 1/2) and 3.83 eV for interstitial Ba (+, spin 1/2). Where a defect costs more at a greater charge, by these energies it never takes that charge with the Fermi level in the gap. For O on Ba (2+), O on Sn (2+), Ba on O (2+) and Ba on O (4+) there is only a rough estimate from PBEsol, by which each would pin the Fermi level later. Around the O vacancy (2+), its 2 nearest Sn (at first 2.05 Å away) move about 0.65 Å outwards.", "n-type limit: not settled, since the whole cell rearranged around O on Ba (4−) and one form of O on Sn (2−), which might pin first. The structures that did settle put it at −0.18 eV or more, counted from the conduction-band bottom into the gap. Only with the Fermi level at that value would interstitial O (2−) cost nothing. This is with chemical potentials, counted from the elements at 0 K, of −2.84 eV for Ba, 0.00 eV for Sn and −3.16 eV for O, in equilibrium with elemental Sn, solid BaSnO₃ from the Materials Project and solid Ba₄Sn₃O₁₀ (structure by analogy). The limit depends on how stable solid Ba₄Sn₃O₁₀ really is, for which only a predicted structure was used.", "In that growth, with the Fermi level at the conduction-band bottom, the formation energies, in the order in which the acceptors would pin it, are 0.37 eV for interstitial O (2−), 0.53 eV for the Sn vacancy (2−), 1.39 eV for O on Sn (4−), 0.88 eV for the Ba vacancy (2−), 1.70 eV for Sn on O (2−), 2.20 eV for O on Ba (2−), 1.11 eV for interstitial O (−, spin 1/2), 2.43 eV for O on Sn (2−) and 1.91 eV for Sn on O (−, spin 1/2). For Ba on O (2−) and Ba on O (4−) there is only a rough estimate from PBEsol, by which each would pin the Fermi level later. Interstitial O (2−) has 2 Sn at 2.09 to 2.17 Å and 1 Ba at 2.77 Å.", "Interstitial Sn (4+), interstitial Sn (3+), O on Ba (4+), O on Ba (3+), O on Sn (4+), O on Sn (3+), Sn on Ba (2+) and Sn on Ba (+) are left out, since each doesn't hold that charge here, and takes electrons from the valence band or from distant atoms. Sn on O (4−) and Sn on O (3−) are left out, since each doesn't hold that charge here, and gives electrons to the conduction band or to distant atoms. Whether a defect holds a charge was tested only in PBEsol or r²SCAN, so a state that is left out might be held with the Fermi level between r²SCAN's band edge and HSE06's. The p-type limit lies beyond r²SCAN's own band edge, so such a state could pin the Fermi level sooner. A hole or an electron in a wide orbital that is made of a band's own states is taken to move with that band's edge from r²SCAN to HSE06. The formation energies above include that change, which is 0.16 eV for interstitial Ba (+, spin 1/2).", "The remaining notes are on the crystal's structure and ground state.", "The crystal's relaxation began in space group P-1 with 12 atoms in the primitive cell, and ended within 0.03 Å of the higher symmetry of space group C2/c."]}, "run_times": {"this_property": ["Our DFT code, r²SCAN single point (12 atoms, 48 k-points): 12 s on 4 vCPUs (AMD EPYC).", "Our DFT code, r²SCAN single point (12 atoms, 168 k-points): 12 s on 16 vCPUs (AMD EPYC).", "Our DFT code, HSE06 single point with band energies (12 atoms, 75 k-points, bands at 6 k-points): 6.8 min on 16 vCPUs (AMD EPYC).", "Our DFT code, r²SCAN single point with band energies (12 atoms, 80 k-points, bands at 4 k-points): 19 s on 4 vCPUs (AMD EPYC).", "Our DFT code, r²SCAN DFPT Γ-point phonons, permittivity and Born charges with their ground state (12 atoms, 75 k-points, further k-points of its own for the field's response): 69 s on 16 vCPUs (AMD EPYC).", "Our DFT code, r²SCAN DFPT Γ-point phonons with their ground state (12 atoms, 252 k-points): 1.8 min on 16 vCPUs (AMD EPYC).", "pydefect, finite-size charge corrections, 108 runs: 1 to 4 s each on 4 vCPUs, summing to 4.0 min.", "Its runs, timed or not, include those on the perfect crystal, and any on an element, but not those behind its hull of competing phases."]}}